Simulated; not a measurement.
{"formula": "NaGa2I3", "space_group": "I4/mmm", "property": "band gap", "method": {"name": "HSE06, without phonons or spin–orbit coupling, but for the values that name the coupling", "program": "dft", "known_error": "In our tests on 31 oxides and halides of Zn, Cd, Ga, In, Ge, Sn or Sb, HSE06's gap was nearly always narrower than the measured one, by 0.55 eV on average."}, "notes": ["HSE06's band edges were sought on its k-mesh, at points where the ground state's bands lie at or near their edges, and where its own levels pointed to a narrower gap. So a place that symmetry doesn't fix is usually taken from those bands, and is only rough.", "The change that spin–orbit coupling makes to the gap is from HSE06 made self-consistent with it.", "Coordinates of k are in the reciprocal axes of the conventional cell."], "values": {"band_gap_eV": 2.19, "gap_type": "indirect, but nearly direct", "valence_top_at": "near k = (0.45, 0, 0.9)", "conduction_bottom_at": "zone-boundary point k = (0.5, 0, 0.5)", "least_direct_gap_eV": 2.21, "least_direct_gap_at": "zone-boundary point k = (0.5, 0, 0.5)", "band_gap_with_spin_orbit_eV": 2.14, "least_direct_gap_with_spin_orbit_eV": 2.16}, "structure": {"cell": {"a": 4.578, "c": 19.449}, "sites": [["Na", "2a", 0, 0, 0], ["Ga", "4e", 0, 0, 0.3342], ["I", "2b", 0, 0, 0.5], ["I", "4e", 0, 0, 0.1634]], "relaxed_in": "r²SCAN+rVV10", "starting_structure": "a calculated one from the Alexandria database"}, "ground_state": {"method": "r²SCAN+rVV10", "program": "dft", "energy_above_hull_meV_per_atom": 96, "band_gap_eV": 1.86, "band_gap_with_spin_orbit_eV": 1.81, "magnetic_order": "none"}, "notes_on_the_results": {"notes": ["At their nearest, the two edges' k-points lie 0.14 Å⁻¹ apart."]}, "run_times": {"this_property": ["HSE06 single point with band energies, 2 runs (6 atoms, bands at 2 k-points): 13 s (25 k-points) and 15 s (75 k-points) on 16 vCPUs (Intel Xeon).", "HSE06+SOC single point with band energies (6 atoms, 25 k-points, bands at 2 k-points): 63 s on 16 vCPUs (Intel Xeon).", "Together these used 24 vCPU-minutes."]}}